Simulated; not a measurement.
{"formula": "Ag10Si4O13", "space_group": "P-1", "property": "relaxed structure and formation energy", "method": {"name": "r²SCAN", "program": "dft", "known_error": "On oxides and halides in our tests, it missed measured formation enthalpies by 0.07 eV per atom and volumes by 1% on average. Its competing phases and elements may have used any of our builds. Put on one zero, their energies agreed within 0.13 meV per atom in nine of ten, but about one magnetic run in fifty ended in another state."}, "notes": ["The hull is built from a list of measured and predicted phases of these elements, in the same method. Most of those were relaxed by a learned potential and then loosely by DFT, which in a few left the potential's cell as it was.", "In our tests the cohesive energies of 22 transition metals missed by 0.4 eV per atom on average, and a compound carries its elements' errors in proportion.", "A label such as Ag1 counts that element's sites, in the structure's order.", "The formation energy is relative to fcc Ag, diamond Si and O₂ molecules.", "Our list of phases has no other structure of this formula, so none was compared.", "r²SCAN puts Cu's and Ag's filled d levels too high, so such a compound's gap is typically 0.8 to 1.5 eV too narrow, and can close."], "caution": "Some of these results are doubtful; see the notes after them.", "structure": {"cell": {"a": 7.996, "b": 9.211, "c": 11.367, "alpha": 112.49, "beta": 98.25, "gamma": 101.56}, "sites": [["Ag", "2i", 0.0114, 0.1968, 0.076], ["Ag", "2i", 0.1231, 0.5983, 0.1341], ["Ag", "2i", 0.1678, 0.7192, 0.4202], ["Ag", "2i", 0.1539, 0.4058, 0.4205], ["Ag", "2i", 0.2131, 0.1654, 0.5626], ["Ag", "2i", 0.3208, 0.3695, 0.9295], ["Ag", "2i", 0.3049, 0.0693, 0.0606], ["Ag", "2i", 0.3836, 0.7673, 0.0431], ["Ag", "2i", 0.4269, 0.8691, 0.3282], ["Ag", "2i", 0.4297, 0.267, 0.4076], ["Si", "2i", 0.0716, 0.966, 0.2499], ["Si", "2i", 0.2159, 0.577, 0.7451], ["Si", "2i", 0.2637, 0.9106, 0.7344], ["Si", "2i", 0.4464, 0.5118, 0.2511], ["O", "2i", 0.0158, 0.791, 0.1226], ["O", "2i", 0.1093, -0.005, 0.7082], ["O", "2i", 0.1154, 0.4093, 0.6166], ["O", "2i", 0.1572, 0.7287, 0.7216], ["O", "2i", 0.1691, 0.5797, 0.8793], ["O", "2i", 0.1768, 0.1185, 0.2231], ["O", "2i", 0.1893, 0.9588, 0.376], ["O", "2i", 0.2745, 0.4215, 0.1271], ["O", "2i", 0.3675, 0.8872, 0.6208], ["O", "2i", 0.3894, 0.5578, 0.3892], ["O", "2i", 0.3914, 0.0143, 0.8809], ["O", "2i", 0.4311, 0.6176, 0.7606], ["O", "2i", 0.4318, 0.3268, 0.7556]], "relaxed_in": "r²SCAN", "before_relaxation": {"source": "a measured one from the Crystallography Open Database", "space_group": "P-1", "cell": {"a": 8.038, "b": 9.131, "c": 11.356, "alpha": 112.83, "beta": 98.62, "gamma": 100.32}, "sites": [["Ag", "2i", 0.0149, 0.1942, 0.0767], ["Ag", "2i", 0.1, 0.5868, 0.1385], ["Ag", "2i", 0.1487, 0.7349, 0.4312], ["Ag", "2i", 0.1512, 0.4026, 0.4116], ["Ag", "2i", 0.2057, 0.1652, 0.5766], ["Ag", "2i", 0.3151, 0.3584, 0.924], ["Ag", "2i", 0.3334, 0.0921, 0.078], ["Ag", "2i", 0.3678, 0.7615, 0.0519], ["Ag", "2i", 0.4264, 0.8821, 0.3462], ["Ag", "2i", 0.4461, 0.2714, 0.4118], ["Si", "2i", 0.0841, 0.9769, 0.2485], ["Si", "2i", 0.2229, 0.5786, 0.7437], ["Si", "2i", 0.2677, 0.9229, 0.7455], ["Si", "2i", 0.4404, 0.5173, 0.2496], ["O", "2i", 0.0692, 0.8119, 0.1197], ["O", "2i", 0.1143, 0.0134, 0.7349], ["O", "2i", 0.1166, 0.4185, 0.6102], ["O", "2i", 0.1685, 0.7436, 0.7354], ["O", "2i", 0.177, 0.5658, 0.8747], ["O", "2i", 0.183, 0.143, 0.2363], ["O", "2i", 0.1858, 0.9688, 0.381], ["O", "2i", 0.2768, 0.4174, 0.1235], ["O", "2i", 0.3574, 0.8986, 0.6261], ["O", "2i", 0.3786, 0.5672, 0.3849], ["O", "2i", 0.4025, 0.0266, 0.8858], ["O", "2i", 0.433, 0.6121, 0.7552], ["O", "2i", 0.4435, 0.3246, 0.7581]]}}, "values": {"formation_energy_eV_per_atom": -1.409, "energy_above_hull_meV_per_atom": 23, "cohesive_energy_eV_per_atom": 4.53, "band_gap_eV": 0.67, "gap_is_direct": false, "least_direct_gap_eV": 0.74, "density_g_per_cm3": 6.32, "volume_Å3_per_atom": 13.61, "magnetic_order": "none", "dimensions_of_bonding": 3, "is_polar": false, "nearest_neighbours_Å": {"Si–O": 1.6, "Ag–O": 2.16}, "neighbours": {"Ag1": "5 O at 2.29 to 2.76 Å and 2 Ag at 2.83 and 2.88 Å", "Ag2": "4 O (2 at 2.16 to 2.20, 1 at 2.52 and 1 at 2.92 Å, the nearest two 168° apart) and 4 Ag at 2.90 to 3.01 Å [1 more O at 3.28 Å]", "Ag3": "4 O at 2.23 to 2.51 Å and 3 Ag (1 at 2.81, 1 at 2.87 and 1 at 2.95 Å) [AgO₄, with angles of 84 to 128°]", "Ag4": "4 O at 2.27 to 2.80 Å and 2 Ag at 2.76 and 2.87 Å [AgO₄, with angles of 76 to 130°; 1 more O at 3.08 Å]", "Ag5": "4 O (3 at 2.19 to 2.41 and 1 at 2.78 Å) and 2 Ag at 2.91 and 3.09 Å [AgO₄, with angles of 82 to 136°; 2 more O at 3.30 to 3.32 Å]", "Ag6": "4 O (2 at 2.21, 1 at 2.66 and 1 at 2.67 Å, the nearest two 166° apart) and 2 Ag at 2.92 and 3.09 Å [AgO₄, with angles of 77 to 166°]", "Ag7": "4 O (2 at 2.16 to 2.18 and 2 at 2.76 to 2.96 Å, the nearest two 171° apart) and 3 Ag (1 at 2.83, 1 at 2.88 and 1 at 2.91 Å) [AgO₄, with angles of 75 to 171°; 1 more O at 3.11 Å]", "Ag8": "2 O at 2.19 and 2.20 Å (150° apart) and 4 Ag at 2.90 to 2.95 Å", "Ag9": "3 O (1 at 2.27, 1 at 2.29 and 1 at 2.31 Å), 4 Ag at 2.81 to 3.09 Å and 1 Si at 3.11 Å", "Ag10": "6 O (3 at 2.30 to 2.42 and 3 at 2.78 to 2.95 Å) and 2 Ag at 2.76 and 2.91 Å", "Si1, Si2, Si3 and Si4": "4 O at 1.60 to 1.67 Å [SiO₄ tetrahedron, angles 105 to 114°]", "O1 and O11": "1 Si at 1.62 Å and 3 Ag (2 at 2.16 to 2.29 and 1 at 2.66 to 2.76 Å)", "O2": "2 Si at 1.63 and 1.65 Å (143° apart) and 1 Ag at 2.78 Å", "O3, O8, O9 and O13": "1 Si at 1.60 to 1.64 Å and 3 Ag at 2.20 to 2.46 Å", "O4 and O12": "2 Si at 1.65 to 1.67 Å (127 to 135° apart) and 2 Ag at 2.53 to 2.96 Å", "O5": "1 Si at 1.62 Å and 5 Ag (1 at 2.20 and 4 at 2.52 to 2.92 Å)", "O6, O7 and O10": "1 Si at 1.62 to 1.64 Å and 4 Ag (3 at 2.18 to 2.51 and 1 at 2.80 to 2.95 Å)"}, "shortest_distances_of_other_pairs_Å": {"Si–Si": 2.97, "Ag–Si": 3.09}, "lowest_mixture_of_other_formulas": [{"formula": "Ag4SiO4", "space_group": "P4_2/n", "share_of_atoms": 0.833, "formation_energy_eV_per_atom": -1.114, "structure_is_from": "the Materials Project"}, {"formula": "SiO2", "space_group": "P3_221", "share_of_atoms": 0.167, "formation_energy_eV_per_atom": -3.021, "structure_is_from": "the Materials Project"}], "energy_above_that_mixture_meV_per_atom": 23}, "measured": ["Measured at an unlisted temperature: a = 8.038 Å, b = 9.131 Å, c = 11.356 Å, α = 112.83°, β = 98.62° and γ = 100.32° (Angewandte Chemie (German Edition) 91, 500, 1979; COD 1509618). The relaxed volume is 0.2% larger. In the measured cell, the relaxed fractional coordinates put the farthest atom 0.45 Å from its measured place. One Ag atom's 3 nearest O in the measured crystal lie at a mean of 2.37 Å, and in the relaxed one the same atoms lie at a mean of 2.54 Å. Either the calculation or the measurement may be at fault, since published coordinates are often much less sure than the cell.", "Measured: volume 13.58 Å³/atom (diffraction)."], "notes_on_the_results": {"notes": ["DFT reaches this structure both by itself and after a learned potential has taken the relaxation's first steps. No distortion of lower symmetry was looked for, except any that an order of spins or orbitals brings, so the crystal may be unstable against one.", "With a gap as narrow as this crystal's, r²SCAN can put the wrong valley lowest, as it does in Ge.", "The crystal's relaxation moved far from the starting structure.", "Through its 2 to 6 O, each Ag shares edges with 0 to 5 Ag and 0 to 2 Si, and corners with 2 to 8 Ag (Ag–O–Ag 67 to 156°) and 2 to 5 Si. Through their 4 O, Si1 and Si4 each share an edge with 1 Ag, and corners with 10 Ag and 1 Si (Si–O–Si 127 to 143°). Through its 4 O, Si2 shares an edge with 1 Ag, and corners with 10 Ag and 2 Si (Si–O–Si 127 to 135°). Through its 4 O, Si3 shares corners with 9 Ag and 2 Si (Si–O–Si 135 to 143°).", "The relaxed crystal is itself among the listed phases, one from the Materials Project, and the Materials Project or the COD lists a sample in its space group.", "No lower state came from starting with parallel or opposed spins.", "The band gap is indirect, from the zone-boundary point k = (0, 0, 0.5) to Γ. The least direct gap lies at Γ. Here k is in the reciprocal axes of the conventional cell."]}, "run_times": {"relaxation_and_ground_state": ["The learned potential PET-MAD, first guess at the structure, which DFT may not use (54 atoms): 34 s on 4 vCPUs (AMD EPYC).", "r²SCAN single point, 7 runs (54 atoms): from 13 s (24 k-points, light settings) to 41 s (64 k-points) on 16 vCPUs (AMD EPYC), summing to 3.8 min.", "r²SCAN relaxation, 2 runs (54 atoms, 7 steps): 27 s (12 k-points) and 60 s (36 k-points) on 16 vCPUs (AMD EPYC).", "r²SCAN single point with band energies, 2 runs (54 atoms, 36 k-points): 43 s (bands at 37 k-points) and 91 s (bands at 129 k-points) on 16 vCPUs (AMD EPYC).", "Together these used 2.0 vCPU-hours."]}}